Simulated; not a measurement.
{"formula": "Ga3AlO6", "space_group": "R-3", "property": "point defect", "of": {"defect": "Cl on O's site", "site": ["O", "18f", 0.0109, 0.6955, 0.1246]}, "method": {"name": "HSE06 supercell at one k-point, with the atoms relaxed from where r²SCAN left them after a search in PBEsol, and corrected for its size, with r²SCAN's changes of energy in a larger supercell of 220 atoms", "program": "VASP 6.6.1, with our DFT code for the band gap and the permittivities, and pydefect 0.10.1 for the correction", "known_error": "Twenty donors' levels were 0.13 eV from measured ones on average, but the eight deeper than 0.1 eV were 0.3 off and the worst 1.2; those tests had no larger supercell and no relaxation in the hybrid."}, "notes": ["Only the nearest neighbours are listed, so longer bonds may be left out. An element's sites are numbered in the order in which the structure lists them.", "The remaining notes are on the crystal's structure and ground state.", "The gap in r²SCAN is typically 20 to 30% too narrow, by our tests."], "caution": "Some of these results are doubtful; see the notes after them.", "values": {"host_band_gap_eV": 5.29, "stable_charges": [1, 0], "transition_levels": [{"charges": "+1/0", "above_valence_band_eV": 5.27, "below_conduction_band_eV": 0.02, "kind": "shallow donor"}]}, "structure": {"cell": {"a": 4.929, "c": 26.675}, "sites": [["Ga", "6c", 0, 0, 0.0737], ["Ga", "6c", 0, 0, 0.1784], ["Ga", "6c", 0, 0, 0.3213], ["Al", "6c", 0, 0, 0.4258], ["O", "18f", 0.001, 0.2994, 0.3759], ["O", "18f", 0.0109, 0.6955, 0.1246]], "relaxed_in": "r²SCAN", "starting_structure": "an ordered model of a disordered alloy, made by putting other elements into a structure from the Materials Project or the Crystallography Open Database and relaxing it with the learned potential PET-OMat"}, "ground_state": {"method": "r²SCAN", "program": "our DFT code", "energy_above_hull_meV_per_atom": 21, "magnetic_order": "none"}, "notes_on_the_results": {"notes": ["Charges from +1 to −1 were calculated, in a supercell of 80 atoms whose images lie 9.9 Å apart. There, at one mean-value k-point, away from Γ, VASP relaxed 30 defect structures with PBEsol, and then, with r²SCAN, the best at each charge that the defect held. A relaxation stops, often at its first step in the second functional, once it is predicted to gain under 4 meV more in the first or 8 meV in the second, and that gain is counted. One that runs out of steps may have up to 50 meV left. The size correction (after Kumagai and Oba) uses a static permittivity of 11.5 to 16.3 by axis. Each of two sites of O had its own search through the charges. The numbers here are for the site O2, on which the defect costs least in r²SCAN, to within 0.05 eV, at a charge of +1.", "VASP then relaxed the perfect cell and three of the defect's structures in HSE06, on the same lattice. The perfect cell's atoms hardly moved. The valence-band top is the perfect cell's highest level, moved by r²SCAN's step from its k-point to the true top. The gap of 5.29 eV is HSE06's by our DFT code on r²SCAN's structure, plus the 0.01 eV by which relaxing widened it at the cell's k-point.", "With r²SCAN, VASP also relaxed the states that are stable or nearly so in a larger supercell, of 220 atoms whose images lie 13.0 Å apart, and corrected them likewise. That changed their energies by −0.03 eV at +1. HSE06 wasn't run in that cell, and its energies at those charges are given the same changes.", "As the Fermi level rises through the gap, the defect's charge goes from +1 to 0. (+1/0) is shallow: no deeper state of its electron was found, and a hydrogen-like model with a calculated band mass of 0.3 free-electron masses binds it by roughly 0.024 eV. No negative state was found to be stable in the gap.", "Counting from the valence-band top, the study from r²SCAN's energies, in HSE06's gap of 5.28 eV on r²SCAN's structure, has (+1/0) shallow, about 0.024 eV from the conduction-band bottom by a hydrogen-like model.", "At a charge of +1, it has 1 Al at 2.18 Å and 3 Ga at 2.22 to 2.37 Å, where O had 1 Al at 1.88 Å and 3 Ga at 1.92 to 2.10 Å.", "In HSE06 some of the charge is in a band at a charge of 0, so that state is left out.", "The defect's own relaxation in HSE06 gained 0.01 eV at +1 and 0.04 eV at −1.", "At a charge of −1 the extra electrons spread widely from each of the search's usual starting structures that settled in PBEsol, whose conduction band lies too low. So four distorted starting structures were relaxed again at a k-point where that band lies 0.80 eV higher. The lowest structure that kept those electrons localised was relaxed in r²SCAN at the usual k-point, and kept them there too.", "The levels on the other site are only for information, and are from r²SCAN's energies in the first supercell, counted from HSE06's valence-band top. On O1 it costs 0.30 eV more in mid-gap, and has (+1/0) shallow, about 0.024 eV from the conduction-band bottom by a hydrogen-like model.", "These further numbers aren't settled. A state at a charge of 0 isn't counted, since some of the charge is in a band. If it is counted, then by HSE06's own states, at +1, 0 and −1, (+1/0) lies 0.77 eV inside the conduction band. The energy of so spread an electron depends on the cell. At its one k-point, the perfect crystal's lowest empty level lies 1.07 eV above the conduction-band bottom, and the electron gains up to 0.17 eV by exchange with itself.", "A shallow level's depth isn't the hybrid's own, since the model takes its mass and permittivity from the study in r²SCAN. HSE06 often makes so wide a gap too narrow, by a few tenths of an eV or, in the widest, by over 2 eV, so levels may lie further from one edge or both than is given, and one just inside the true gap may be missed."]}, "run_times": {"this_property": ["Our DFT code, r²SCAN single point (20 atoms, 50 k-points): 4 s on 4 vCPUs (AMD EPYC).", "Our DFT code, HSE06 single point with band energies (20 atoms, 32 k-points, bands at 2 k-points): 32 s on 16 vCPUs (AMD EPYC).", "Our DFT code, r²SCAN single point with band energies (20 atoms, 108 k-points, bands at 4 k-points): 10 s on 4 vCPUs (AMD EPYC).", "Our DFT code, r²SCAN DFPT Γ-point phonons, permittivity and Born charges with their ground state (20 atoms, 50 k-points, further k-points of its own for the field's response): 22 s on 16 vCPUs (AMD EPYC).", "pydefect, finite-size charge corrections, 42 runs: 2 to 4 s each on 4 vCPUs, summing to 1.7 min.", "Its runs, timed or not, include those on the perfect crystal, and the semilocal search for the defect's structures."]}}